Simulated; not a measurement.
{"formula": "PtSi64", "space_group": "R-3m", "property": "Bader charges", "method": {"name": "r²SCAN, with Bader's analysis of the density", "program": "our DFT code", "known_error": "In our tests on over 100 crystals, our DFT code's and VASP's mean charges of an element differed by 0.01 e in the median, and by about 0.3 e at most, in perchlorates, where our DFT code's match a calculation with all the electrons."}, "notes": ["Sites are numbered by element in the order of the structure's list, and are given only where an element's atoms differ by 0.05 e or more.", "A Bader charge is not an oxidation state: in a salt it's usually smaller, and in an alloy it also counts how the atoms share the space.", "Our own script averages the atoms' charges, and gives any maximum of the density on a bond between two like atoms of a non-metal or metalloid to those atoms.", "The values leave out spin–orbit coupling.", "The remaining notes are on the crystal's structure and ground state.", "In an intermetallic compound, boride, carbide or silicide of a transition metal, the gap in r²SCAN can be too wide as well as too narrow."], "structure": {"cell": {"a": 15.456, "c": 18.919}, "sites": [["Pt", "3a", 0, 0, 0], ["Si", "6c", 0, 0, 0.1847], ["Si", "6c", 0, 0, 0.3102], ["Si", "18h", 0.0829, 0.9171, 0.3534], ["Si", "18h", 0.0829, 0.9171, 0.4784], ["Si", "18h", 0.0846, 0.9154, 0.8534], ["Si", "18h", 0.0884, 0.9116, 0.9777], ["Si", "18h", 0.1648, 0.8352, 0.6425], ["Si", "18h", 0.1666, 0.8334, 0.5182], ["Si", "36i", 0.0002, 0.2499, 0.3133], ["Si", "36i", 0.0005, 0.2507, 0.8113]], "relaxed_in": "r²SCAN", "starting_structure": "a calculated one from the Open Quantum Materials Database"}, "values": {"mean_charges_e": {"Pt": -1.42, "Si": 0.02}, "charges_of_unlike_sites_e": {"Si1": 0.03, "Si2": -0.01, "Si3": -0.01, "Si4": 0.0, "Si5": 0.03, "Si6": 0.08, "Si7": 0.11, "Si8": 0.01, "Si9": 0.0, "Si10": 0.0}, "mean_basin_volumes_Å3": {"Pt": 22.8, "Si": 20.0}}, "ground_state": {"method": "r²SCAN", "program": "our DFT code", "energy_above_hull_meV_per_atom": 38, "magnetic_order": "none"}, "run_times": {"this_property": ["Our DFT code, r²SCAN single point with Bader charges (65 atoms, 32 k-points): 40 s on 16 vCPUs (AMD EPYC)."]}}